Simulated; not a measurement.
{"property": "XPS core-level shifts at a defect", "host": "zinc-blende GaAs", "formula": "GaAs", "space_group": "F-43m", "defect": "Sn on a site of Ga next to a vacancy of As", "symbol": "Sn_Ga–v_As(0)", "charge": 0, "series": ["Core-level shifts of Sn in zinc-blende GaAs", "Core-level shifts of the host's atoms around a guest on a site of Ga next to a vacancy of As in zinc-blende GaAs"], "method": "Every value is calculated by DFT, and not measured, in the plane-wave PAW program VASP 6.6.1. The cell has 216 sites, on a lattice from r²SCAN in our DFT code, with one mean-value k-point, a cutoff of 410 eV, a finer grid for the density than usual and the PAW files As_GW, Ga_GW and Sn_d. The Ga that gets a hole has Ga_d_GW instead, whose d shell is in the valence, both with the hole and without, but not in the relaxation or the table of atoms. The start is the lowest state of this charge in an earlier search of many sites, shapes and spins, in r²SCAN and HSE06. Its relaxation is in the meta-GGA r²SCAN, as a closed shell. That state's bonds, charges and core levels are used to choose at most three atoms, within 5.5 Å of the defect. On that structure, r²SCAN, the screened hybrid HSE06 and the GGA PBEsol give each one's binding energy as the difference of two total energies (ΔSCF), without and with a whole core hole. Its electron leaves the cell, the valence electrons relax, and the atoms and the other core electrons are held. The hole has no spin, and there is no spin–orbit coupling. Such an energy holds a constant of the PAW file, so only its shift is given, from a reference in the same supercell. Our own code aligns each cell with the perfect one by its far atoms' core levels, and takes out the potential of a charged defect's images, as Kumagai and Oba's point charges (Phys. Rev. B 89, 195205) in the crystal's calculated static permittivity. Bader charges are from critic2, with the smooth valence density summed in the whole density's basins, so they can differ from all-electron ones. The warm-ups start from neutral atoms' density, which in a charged cell draws a harmless warning from VASP's mixer (BRMIX).", "definitions": "A positive shift is to a higher binding energy. It's that between two peaks of one sample, with one Fermi level, in the limit of few defects. A defect that moves the Fermi level also moves all the peaks together, which isn't counted. A charged defect's own potential is counted, with no screening by free carriers or by a nearby defect of the other sign. The initial-state part is from the Kohn–Sham core level in the ground state, and the screening part is the rest, which is negative where the electrons screen the hole better than at the reference. The final state is the one that an SCF with a closed shell reached, and there are no satellites, widths or intensities. Few atoms lie beside a dilute defect, so a shift doesn't show that its peak could be seen. A small v is a vacancy.", "lab_check": "This method missed its lab check, whose mark was a mean miss of 25%. On 36 shifts of a host's atom with one or two known bonds changed, r²SCAN's mean miss was 0.63 eV, or 56% of the measured shifts' mean size (59% in HSE06 and 52% in PBEsol). Of the 34 that were measured at 0.3 eV or more, it gave 33 the right sign and 1 almost no shift, but it gave the smaller shift of Si–H in silicon the wrong sign. All are lines of O, C, Si, Ge or As, so no metal's line was checked, and none was measured at a lone defect in a bulk crystal. They are of the same bond at a surface, at an interface or in a film, where its strain, screening and charge differ. Our shift was too large in 13 of the 14 where our defect was charged (mostly O–H), and too small in 15 of the 22 where it was neutral. On 6 shifts between two forms of a guest, mostly in heavily doped or implanted samples, r²SCAN's mean miss was 2.55 eV (89%), with every sign right. Most of that miss is from two shifts in SiO₂ between forms of opposite charge, which it made about 2.5 times too large.", "known_error": "In our tests in r²SCAN, a cell about twice as large moved 35 shifts at 16 charged defects by a mean 0.02 eV (1.5% of their mean size) and at most 0.08, and 12 shifts at 6 neutral ones by a mean 0.04 eV (6%) and at most 0.15, at a deep defect in silicon. A cutoff of 600 eV with harder PAW files for the light elements moved 20 shifts by a mean 0.01 eV (0.7%). Like atoms' core levels in the perfect cells differ by up to 0.04 eV, and mostly by under 0.01, so a shift of under 0.1 eV means little. Searching 61 defects again, with three times the random moves, found a lower state at 7 of their 183 stable charges (4%).", "notes": ["Any electrons in the empty site are counted in its neighbours' Bader charges, and can be shared out unevenly among like atoms, so only their sum is reliable.", "With one k-point, atoms that should be alike beside a deep defect in silicon can differ in their places and shifts, and the most shifted of them is the one given. This host's narrow gap probably gives it the same error.", "This PAW file for As freezes the shallow 3d shell that holds the hole, which can put its shifts off, above all beside O or F. "], "lines": [{"line": "Sn 3d", "atom": "Sn1", "which": "the defect's own Sn", "neighbours_in_r²SCAN": "3 As at 2.68 to 2.72 Å", "Bader_charge_in_r²SCAN_e": 0.53, "against": "the line of Sn_Ga(+1) in the same crystal", "note": "With the hole the far atoms feel only part of the charge that they do of a hole in the perfect crystal (74% in PBEsol). So some charge may have fallen towards that hole, or another final state may lie close by, and this shift is less sure.", "shift_eV": {"r²SCAN": -1.11, "HSE06": -1.09, "PBEsol": -1.0}, "agreement_between_methods": "The three methods agree on the sign. They span 0.11 eV, or 10% of their mean size.", "parts_in_r²SCAN_eV": {"initial_state": -1.1, "screening": -0.01}, "alignment_and_images_included_in_r²SCAN_eV": -0.22, "reference_sites_in_r²SCAN": [{"neighbours": "4 As at 2.60 Å", "Bader_charge_e": 0.81}]}, {"line": "As 3d", "atom": "As4", "which": "the As whose bonds the defect changes most, or one of several such, which is on or near a site of its own, 2.7 Å from the nearest part of the defect", "neighbours_in_r²SCAN": "3 Ga at 2.43 to 2.45 Å and 1 Sn at 2.68 Å", "Bader_charge_in_r²SCAN_e": -0.7, "against": "the line of As in the perfect crystal", "shift_eV": {"r²SCAN": -0.18, "HSE06": -0.18, "PBEsol": -0.16}, "agreement_between_methods": "The three methods agree on the sign. They span 0.02 eV, or 12% of their mean size.", "parts_in_r²SCAN_eV": {"initial_state": -0.1, "screening": -0.08}, "alignment_and_images_included_in_r²SCAN_eV": -0.02, "reference_sites_in_r²SCAN": [{"neighbours": "4 Ga at 2.45 Å", "Bader_charge_e": -0.67}]}, {"line": "Ga 2p", "atom": "Ga3", "which": "the Ga whose bonds the defect changes most, or one of several such, which is on or near a site of its own, 2.0 Å from the nearest part of the defect", "neighbours_in_r²SCAN": "3 As at 2.48 to 2.70 Å and 1 Ga at 2.78 Å", "Bader_charge_in_r²SCAN_e": 0.46, "against": "the line of Ga in the perfect crystal", "shift_eV": {"r²SCAN": -0.25, "HSE06": -0.21, "PBEsol": -0.24}, "agreement_between_methods": "The three methods agree on the sign. They span 0.04 eV, or 17% of their mean size.", "parts_in_r²SCAN_eV": {"initial_state": -0.1, "screening": -0.15}, "alignment_and_images_included_in_r²SCAN_eV": -0.02, "reference_sites_in_r²SCAN": [{"neighbours": "4 As at 2.45 Å", "Bader_charge_e": 0.67}]}], "structure_in_r²SCAN": {"shape": "One Sn lies 0.49 Å from a 4-fold site of Ga, with 3 As at 2.68 to 2.72 Å. A 4-fold site of As is empty, 1.98 Å from the Sn. Of the host's other atoms, these have drawn together: Ga–Ga from 4.01 to 2.78 Å.", "largest_force_eV_per_Å": 0.02, "triplet_above_the_closed_shell_at_this_structure_and_k_point_eV": 1.09, "references": {"Sn_Ga(+1)": "One Sn lies on a 4-fold site of Ga, with 4 As at 2.60 Å."}, "primitive_cell_Å": ["2.8340 -2.8341 0.0000", "-2.8340 0.0000 -2.8340", "2.8340 2.8341 0.0000"], "supercell_matrix": [[3, 6, 3], [3, 0, 3], [3, 0, -3]], "nearest_image_Å": 17}, "run_times": ["r²SCAN relaxation in VASP, with core levels and a triplet's single point, 2 runs (215 to 216 atoms): 1,035 to 1,182 s each on 16 vCPUs (AMD EPYC).", "r²SCAN relaxation of the perfect cell in VASP, with core levels (216 atoms): 655 s on 16 vCPUs (AMD EPYC).", "r²SCAN single point in VASP, and its Bader charges in critic2, 3 runs (215 to 216 atoms): 870 to 1,137 s each on 16 vCPUs (AMD EPYC).", "r²SCAN single points without a core hole and with each, in VASP, from a semilocal warm-up, 5 runs (215 to 216 atoms): 730 to 1,575 s each on 16 vCPUs (AMD EPYC).", "HSE06 single point without a core hole, in VASP, from a semilocal warm-up, 5 runs (215 to 216 atoms): 1,531 to 2,576 s each on 16 vCPUs (AMD EPYC, Intel Xeon).", "HSE06 single point with a core hole, in VASP, from a semilocal warm-up, 6 runs (215 to 216 atoms): 1,613 to 2,286 s each on 16 vCPUs (AMD EPYC, Intel Xeon).", "PBEsol single points without a core hole and with each, in VASP, from a semilocal warm-up, 5 runs (215 to 216 atoms): 412 to 755 s each on 16 vCPUs (AMD EPYC, Intel Xeon).", "PBEsol single point without a core hole, in VASP, from a semilocal warm-up (216 atoms): 140 s on 16 vCPUs (Intel Xeon)."]}